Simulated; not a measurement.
{"formula": "CuZn2GaSe4", "space_group": "I-42m", "property": "point defect", "of": {"defect": "Zn on Cu's site"}, "method": {"name": "r²SCAN supercell at one k-point, searched from several starting structures in PBEsol, corrected for its size, and set against HSE06's band edges", "program": "VASP 6.6.1, with our DFT code for the band edges and the permittivity, and pydefect 0.10.1 for the correction", "known_error": "This sort of defect wasn't checked systematically, but donors' levels deeper than 0.1 eV were 0.4 eV from measured ones on average, and anion vacancies' 0.6 eV; formation energies were 0.5 eV off for Schottky and Frenkel pairs, nearly all in halides, and a like calculation of neutral oxygen vacancies was 0.8 eV off."}, "notes": ["Charges from +1 to −1 were calculated, in a supercell of 48 atoms whose images lie 10.5 Å apart. There, at one mean-value k-point, away from Γ, VASP relaxed eight defect structures with PBEsol, and then, with r²SCAN, the best at each charge that the defect held. A relaxation stops, often at its first step in the second functional, once it is predicted to gain under 4 meV more in the first or 8 meV in the second, and that gain is counted. One that runs out of steps may have up to 50 meV left. The size correction (after Kumagai and Oba) uses a static permittivity of 10.3 to 10.5 by axis.", "Only the nearest neighbours are listed, so longer bonds may be left out.", "The remaining notes are on the crystal's structure and ground state.", "r²SCAN puts Cu's and Ag's filled d levels too high, so such a compound's gap is typically 0.6 to 1.1 eV too narrow, and can close."], "caution": "Some of these results are doubtful; see the notes after them.", "structure": {"cell": {"a": 5.641, "c": 11.197}, "sites": [["Cu", "2a", 0, 0, 0], ["Zn", "4d", 0, 0.5, 0.25], ["Ga", "2b", 0, 0, 0.5], ["Se", "8i", 0.2492, 0.2492, 0.1226]], "relaxed_in": "r²SCAN", "starting_structure": "a calculated one from the Materials Project"}, "values": {"stable_charges": null, "transition_levels": null, "formation_energy_with_fermi_level_at_valence_band_top_eV": null, "formation_energy_with_fermi_level_in_mid_gap_eV": null}, "ground_state": {"method": "r²SCAN", "program": "our DFT code", "energy_above_hull_meV_per_atom": 4, "magnetic_order": "none"}, "notes_on_the_results": {"notes": ["The band edges are HSE06's, by our DFT code, 1.8 eV apart. Aligned by the mean electrostatic potential, HSE06's valence-band top lies 0.55 eV below r²SCAN's, and its conduction-band bottom 0.22 eV above r²SCAN's, whose gap is 1.04 eV with the supercell's settings. Unless it is said below, a deep level stays put while those edges move, so its depth changes by that edge's shift.", "The defect's levels aren't settled, since at a charge of −1 the whole cell rearranged. Started from the same rearrangement, the perfect supercell gains nothing that matters in PBEsol, so the rearrangement is the defect's own, and reaches too far for this cell.", "The study goes on without counting those runs of the defect, so none of the numbers below is settled. That leaves no calculated state at a charge of −1, though one there may be stable. It may lie far lower, so any formation energy below may be far too high, and any charge beyond those that were calculated is a guess. As the Fermi level rises through the gap, the defect's charge goes from +1 to 0. (+1/0) is shallow: no deeper state of its electron was found, and a hydrogen-like model with a calculated band mass of 0.12 free-electron masses binds it by roughly 0.016 eV.", "At a charge of +1, it has 4 Se at 2.46 Å, where Cu had 4 Se at 2.42 Å.", "Formation energy, not settled: 0.23 eV with the Fermi level in mid-gap (−0.67 eV at the valence-band top and 1.11 eV at the conduction-band bottom), under the conditions of growth that favour the defect most, with chemical potentials, counted from the elements at 0 K, of −0.81 eV for Zn and 0.00 eV for Cu, in equilibrium with elemental Cu, solid CuGaSe₂ from the Materials Project and solid ZnGa₂Se₄ from the Materials Project. Under the conditions that favour it least, it costs 0.42 eV more. Where the energy is below zero, the defect would form until it had moved the Fermi level. These energies put the crystal 4 meV per atom above its competing phases of other formulas, which is within the functional's error, so it is taken as level with them, which narrows the chemical potentials' range or fixes them.", "At a charge of −1 at least one starting structure didn't settle, or rearranged the whole cell, and is left out. At a charge of −1 the extra electrons spread widely from each of the search's usual starting structures that settled in PBEsol, whose conduction band lies too low. So three distorted starting structures were relaxed again at a k-point where that band lies 0.38 eV higher. The lowest structure that kept those electrons localised is the best at that charge back at the usual k-point, but its distortion reaches too far for this cell. A DX centre isn't ruled out.", "These further numbers aren't settled. A state at a charge of −1 isn't counted, since the whole cell rearranged. If it is counted, then by r²SCAN's own states, at +1 and −1, the uncounted state at a charge of −1 misses being stable by 0.69 eV."]}, "run_times": {"this_property": ["Our DFT code, r²SCAN single point (8 atoms, 75 k-points): 8 s on 4 vCPUs (Intel Xeon 6975P-C).", "Our DFT code, HSE06 single point (8 atoms, 75 k-points): 33 s on 16 vCPUs (AMD EPYC).", "Our DFT code, r²SCAN single point with band energies (8 atoms, 5×5×5 k-mesh, bands at 4 k-points): 11 s on 4 vCPUs (AMD EPYC).", "Our DFT code, r²SCAN DFPT Γ-point phonons, permittivity and Born charges with their ground state (8 atoms, 147 k-points, 8×8×8 k-mesh for the density and further k-points of its own for the field's response): 67 s on 16 vCPUs (AMD EPYC).", "pydefect, finite-size charge corrections, 12 runs: 2 to 3 s each on 4 vCPUs (AMD EPYC), summing to 27 s.", "Its runs, timed or not, include those on the perfect crystal, and any on an element, but not those behind its hull of competing phases."]}}